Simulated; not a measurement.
{"material": "amorphous SiO₂/largely crystalline HfO₂ with an oxide layer of 75% B and 25% Zr", "family": "dipole layers between amorphous silica and largely crystalline hafnia", "design": {"dopant": "B", "codopant": "Zr", "share": 25}, "added_cations_1e14_per_cm2": {"B": 5.44, "Zr": 1.81}, "method": "Learned potentials made this structure. NEP89 quenched the two films, and PET-MAD relaxed them, and then, with every mass set to 25 u, melted the middle of the stack at 5000 K, held it at 3200 K for 4.5 ps, cooled it to 1400 K in 9 ps and then to 100 K, and relaxed it. r²SCAN at 500 eV (PAW, Γ point, dipole correction) then relaxed it for up to 12 steps, towards 0.12 eV/Å. Atoms tagged 0 stayed where the potentials put them, and those tagged 2 moved as one body. The undoped stacks' and crystalline oxides' values were calculated beforehand in the DFT code, with the same PAW files. A threshold shift is the vacuum step of a blank, which is the same stack with a layer of HfO₂, less this stack's.", "check_against_measurements": "This method missed its check: for six elements, differences between mean shifts were 0.32 V off, where 0.25 was allowed and predicting no change gives 0.44. That supports a large change's direction, and not its size. The other quantities are unchecked. No measured shift was compared for B. No measured shift was compared for Zr.", "limits": "There is no silicon channel, gate metal or fixed charge, and the layer was put at the interface by hand. The potentials have no explicit long-range electrostatics. PET-MAD's energies favour large dipoles more than r²SCAN's do, so it probably exaggerates differences between layers. The slab's free faces can set its gap. The melt's height is fixed by an assumed volume for each oxide, which the added thickness mostly repeats.", "note": "This is one small glass. Its step scatters from glass to glass by 0.6 to 1.2 V, depending on the layer, so only the mean of many is a prediction. A state's shares are as the DFT code divides it among the atoms, and another division would give other shares.", "zero_of_the_shifts": "The blank only adds HfO₂ to HfO₂, which should shift nothing, yet its vacuum step lies 0.26 ± 0.05 V from that of the stack with no layer, for an unknown cause. So the zero of these shifts is unsure by about that much, and those from the blank were mostly more negative than the measured ones. This layer's mean shift is negative from the blank and positive from the stack with no layer, so the calculation doesn't show which way it moves a threshold.", "threshold_shift_of_all_cells_V": {"mean": -0.006, "standard_error": 0.083, "cells": 126, "mean_from_the_stack_with_no_layer": 0.252}, "r2SCAN": {"vacuum_step_hafnia_less_silica_eV": -1.277, "slab_gap_eV": 4.495, "highest_filled_state_shares": {"O": 0.94, "Si": 0.01, "Hf": 0.03, "B": 0.02, "Zr": 0.0}, "lowest_empty_state_shares": {"O": 0.41, "Si": 0.0, "Hf": 0.59, "B": 0.0, "Zr": 0.0}, "threshold_shift_V": -0.14, "largest_force_left_eV_per_angstrom": 0.11, "dopants": {"B": {"effective_coordination_number": 2.93, "oxygen_bond_angstrom": 1.364, "share_of_its_oxygens_on_Si": 0.44, "share_of_its_oxygens_on_Hf": 0.44}, "Zr": {"effective_coordination_number": 5.11, "oxygen_bond_angstrom": 2.065, "share_of_its_oxygens_on_Si": 0.45, "share_of_its_oxygens_on_Hf": 0.45}}, "Si_O_Si_bridges": 41, "oxygens_on_one_Si": 14, "O_O_bonds": 0}, "structure_from_the_learned_potentials": {"cell_angstrom": [10.5, 10.5, 29.0], "elements": "O O O O O O Si O O O O O Si Si O O Si O O Si O O Si Si O O O Si O Si Si O O O O O Si O O O Si O O Si Si Si O Si Si Si Si Si O O Si Si O O O O O Si O O Si O O O O O O O Hf O Hf Hf O Hf Hf Hf O Hf O O O O O O O Hf Hf O Hf Hf O O O O Hf O O O Hf O O O O Hf O O O O O Hf O O O Hf Hf Hf O Hf O O O Hf Hf O O O O O O O O O O Hf Hf O O O Hf O O O O O O O B B O B O O O Zr O B B Zr B O O", "tags": "110111010000111101000011111101010110011010100010111110011111100110000001211121212222122121212111212211212112111221112111122221221122122221211122111111111111111111111", "positions_angstrom": [[7.54, 2.39, 9.088], [3.177, 7.546, 14.853], [5.738, 10.232, 6.38], [6.042, 7.15, 13.802], [2.363, 5.434, 16.044], [6.508, 2.859, 15.335], [6.43, 6.566, 7.608], [0.672, 6.498, 12.071], [1.25, 0.537, 7.493], [0.655, 1.933, 5.373], [3.642, 8.702, 6.818], [6.142, 5.999, 9.13], [5.387, 5.893, 13.001], [5.236, 6.994, 10.05], [10.041, 1.381, 9.208], [6.381, 0.541, 10.665], [0.728, 7.141, 8.009], [2.29, 2.039, 9.436], [9.621, 7.134, 5.462], [8.644, 1.46, 8.347], [10.139, 5.967, 7.766], [3.02, 0.403, 5.7], [3.63, 6.009, 15.253], [10.024, 10.29, 14.895], [7.731, 9.203, 11.713], [7.091, 2.955, 11.482], [10.404, 8.939, 11.515], [9.812, 6.068, 12.858], [0.461, 9.756, 5.267], [6.262, 9.555, 11.241], [0.999, 1.764, 8.53], [4.969, 6.291, 11.476], [2.16, 6.698, 7.357], [0.991, 7.417, 9.602], [6.543, 4.782, 13.098], [4.944, 6.432, 6.894], [1.363, 0.512, 5.876], [4.916, 2.394, 9.837], [9.101, 10.022, 13.62], [7.773, 0.113, 8.121], [3.736, 1.298, 9.544], [8.379, 9.39, 5.951], [3.269, 1.921, 18.117], [7.14, 9.61, 7.008], [4.124, 10.233, 6.757], [3.674, 7.267, 7.529], [5.602, 2.427, 17.837], [10.28, 2.947, 6.357], [1.054, 7.822, 11.168], [9.083, 8.908, 12.465], [3.456, 9.742, 11.949], [6.478, 2.101, 10.271], [8.947, 4.963, 12.033], [0.056, 8.493, 7.414], [9.87, 8.713, 5.961], [5.366, 2.288, 16.247], [2.504, 8.454, 11.612], [5.323, 0.604, 16.217], [4.073, 5.37, 13.818], [10.062, 5.509, 14.375], [8.54, 3.081, 13.746], [9.252, 5.818, 6.41], [8.962, 2.128, 6.895], [5.953, 8.425, 10.16], [7.797, 3.907, 12.575], [9.746, 4.379, 5.766], [3.961, 7.389, 9.124], [6.796, 8.162, 7.671], [7.65, 5.815, 6.816], [4.055, 0.388, 8.251], [0.745, 3.134, 7.673], [3.514, 0.224, 10.701], [5.183, 6.682, 22.202], [8.535, 6.952, 19.985], [5.051, 0.464, 18.542], [8.479, 5.849, 18.207], [5.182, 2.798, 23.676], [6.96, 8.499, 19.649], [3.432, 4.094, 23.306], [1.656, 0.546, 18.456], [1.683, 2.798, 23.678], [6.934, 9.345, 23.303], [10.433, 0.315, 21.917], [6.933, 2.844, 21.721], [6.892, 10.171, 18.269], [5.185, 8.05, 23.674], [5.182, 10.49, 23.728], [8.954, 7.421, 13.088], [3.431, 2.843, 21.721], [1.927, 5.959, 17.958], [3.433, 9.344, 23.303], [8.54, 1.662, 20.052], [6.93, 4.094, 23.306], [10.415, 3.103, 19.708], [5.154, 9.481, 19.95], [1.761, 1.766, 20.121], [3.433, 0.316, 21.914], [0.878, 0.411, 14.277], [8.681, 6.68, 22.204], [10.436, 8.094, 21.717], [1.546, 9.49, 19.845], [1.464, 4.252, 19.285], [10.433, 9.342, 23.305], [4.825, 8.83, 15.882], [3.434, 5.566, 21.917], [2.696, 9.794, 15.365], [5.135, 1.717, 20.101], [1.682, 6.68, 22.201], [10.466, 1.703, 18.326], [3.608, 7.144, 18.15], [8.779, 4.25, 19.499], [8.683, 8.049, 23.675], [8.682, 10.491, 23.733], [6.939, 3.112, 19.385], [6.986, 9.42, 15.546], [3.388, 9.918, 18.186], [10.434, 2.842, 21.724], [8.798, 0.496, 18.285], [0.013, 8.136, 19.571], [3.456, 3.284, 19.65], [8.845, 9.42, 19.678], [5.184, 1.431, 22.203], [3.434, 8.093, 21.719], [1.682, 5.24, 23.729], [5.182, 5.24, 23.73], [5.182, 5.785, 18.446], [1.683, 1.43, 22.205], [8.684, 2.799, 23.678], [6.867, 7.308, 17.924], [5.27, 4.267, 19.93], [8.679, 5.24, 23.732], [6.931, 5.566, 21.916], [3.563, 4.648, 18.182], [6.936, 8.095, 21.718], [1.682, 8.048, 23.672], [6.935, 0.318, 21.916], [1.684, 10.489, 23.731], [3.366, 8.425, 19.65], [10.432, 4.094, 23.308], [1.756, 6.955, 20.035], [5.294, 6.985, 20.085], [1.409, 7.927, 17.235], [8.685, 1.431, 22.207], [10.43, 5.566, 21.918], [10.379, 6.421, 18.296], [6.842, 4.688, 17.98], [1.755, 1.483, 16.502], [9.248, 0.786, 15.927], [10.408, 8.855, 15.572], [8.459, 6.482, 15.966], [5.764, 9.873, 15.82], [9.342, 5.5, 15.52], [5.047, 6.083, 16.166], [3.52, 8.72, 15.378], [9.382, 4.434, 16.405], [7.98, 2.247, 17.656], [2.894, 0.1, 13.176], [6.617, 7.4, 15.644], [3.825, 2.659, 15.881], [2.142, 10.445, 14.289], [0.483, 8.754, 16.801], [8.474, 2.69, 15.711], [2.893, 2.086, 16.72], [10.494, 9.659, 17.794], [5.022, 9.42, 12.308]]}, "structure_after_r2SCAN": {"cell_angstrom": [10.5, 10.5, 29.0], "elements": "O O O O O O Si O O O O O Si Si O O Si O O Si O O Si Si O O O Si O Si Si O O O O O Si O O O Si O O Si Si Si O Si Si Si Si Si O O Si Si O O O O O Si O O Si O O O O O O O Hf O Hf Hf O Hf Hf Hf O Hf O O O O O O O Hf Hf O Hf Hf O O O O Hf O O O Hf O O O O Hf O O O O O Hf O O O Hf Hf Hf O Hf O O O Hf Hf O O O O O O O O O O Hf Hf O O O Hf O O O O O O O B B O B O O O Zr O B B Zr B O O", "tags": "110111010000111101000011111101010110011010100010111110011111100110000001211121212222122121212111212211212112111221112111122221221122122221211122111111111111111111111", "positions_angstrom": [[7.543, 2.352, 9.147], [3.18, 7.74, 14.94], [5.738, 10.232, 6.38], [6.06, 7.166, 13.905], [2.343, 5.652, 16.186], [6.463, 3.092, 15.529], [6.43, 6.566, 7.608], [0.57, 6.469, 12.092], [1.25, 0.537, 7.493], [0.655, 1.933, 5.373], [3.642, 8.702, 6.818], [6.142, 5.999, 9.13], [5.343, 5.949, 13.078], [5.233, 6.986, 10.071], [10.043, 1.374, 9.199], [6.366, 0.493, 10.722], [0.728, 7.141, 8.009], [2.289, 2.028, 9.44], [9.621, 7.134, 5.462], [8.644, 1.46, 8.347], [10.139, 5.967, 7.766], [3.02, 0.403, 5.7], [3.603, 6.201, 15.366], [10.059, 10.439, 15.001], [7.588, 9.226, 12.012], [7.064, 2.905, 11.556], [10.26, 8.89, 11.524], [9.739, 6.062, 12.939], [0.461, 9.756, 5.267], [6.186, 9.528, 11.346], [0.999, 1.764, 8.53], [4.954, 6.323, 11.527], [2.16, 6.698, 7.357], [0.932, 7.403, 9.611], [6.416, 4.757, 13.127], [4.944, 6.432, 6.894], [1.363, 0.512, 5.876], [4.91, 2.347, 9.89], [9.189, 10.03, 13.727], [7.773, 0.113, 8.121], [3.725, 1.27, 9.554], [8.379, 9.39, 5.951], [3.217, 2.087, 18.275], [7.14, 9.61, 7.008], [4.124, 10.233, 6.757], [3.674, 7.267, 7.529], [5.544, 2.606, 18.003], [10.28, 2.947, 6.357], [0.934, 7.792, 11.181], [9.023, 8.913, 12.591], [3.338, 9.706, 11.921], [6.473, 2.053, 10.327], [8.845, 4.965, 12.141], [0.056, 8.493, 7.414], [9.87, 8.713, 5.961], [5.334, 2.448, 16.407], [2.382, 8.418, 11.62], [5.387, 0.764, 16.368], [4.017, 5.522, 13.936], [10.01, 5.528, 14.464], [8.432, 3.1, 13.866], [9.252, 5.818, 6.41], [8.962, 2.128, 6.895], [5.992, 8.396, 10.23], [7.703, 3.892, 12.664], [9.746, 4.379, 5.766], [3.961, 7.389, 9.124], [6.796, 8.162, 7.671], [7.65, 5.815, 6.816], [4.055, 0.388, 8.251], [0.745, 3.134, 7.673], [3.474, 0.131, 10.639], [5.163, 6.883, 22.372], [8.531, 7.119, 20.128], [5.045, 0.619, 18.714], [8.476, 6.012, 18.323], [5.163, 2.999, 23.845], [6.938, 8.65, 19.804], [3.413, 4.295, 23.475], [1.623, 0.709, 18.646], [1.663, 2.999, 23.847], [6.914, 9.546, 23.473], [10.413, 0.516, 22.087], [6.913, 3.045, 21.891], [6.875, 10.299, 18.428], [5.166, 8.251, 23.843], [5.163, 10.691, 23.897], [8.912, 7.425, 13.21], [3.411, 3.044, 21.89], [1.923, 6.147, 18.104], [3.413, 9.545, 23.473], [8.516, 1.851, 20.214], [6.911, 4.295, 23.475], [10.415, 3.271, 19.867], [5.136, 9.651, 20.124], [1.739, 1.954, 20.29], [3.413, 0.517, 22.083], [0.884, 0.625, 14.396], [8.661, 6.881, 22.373], [10.417, 8.296, 21.886], [1.512, 9.668, 20.021], [1.44, 4.433, 19.43], [10.414, 9.543, 23.474], [4.841, 8.994, 16.004], [3.414, 5.768, 22.086], [2.822, 10.044, 15.317], [5.102, 1.892, 20.262], [1.663, 6.881, 22.371], [10.44, 1.857, 18.489], [3.608, 7.311, 18.337], [8.791, 4.415, 19.602], [8.664, 8.25, 23.844], [8.663, 10.692, 23.902], [6.936, 3.29, 19.518], [7.005, 9.545, 15.657], [3.375, 10.095, 18.365], [10.414, 3.043, 21.893], [8.769, 0.649, 18.481], [-0.02, 8.304, 19.735], [3.458, 3.453, 19.796], [8.812, 9.6, 19.894], [5.164, 1.632, 22.372], [3.414, 8.294, 21.888], [1.663, 5.441, 23.898], [5.163, 5.441, 23.9], [5.176, 5.951, 18.601], [1.663, 1.631, 22.374], [8.664, 3.0, 23.848], [6.867, 7.464, 18.046], [5.264, 4.442, 20.073], [8.66, 5.441, 23.901], [6.912, 5.767, 22.085], [3.549, 4.819, 18.332], [6.917, 8.296, 21.887], [1.663, 8.249, 23.842], [6.916, 0.519, 22.085], [1.664, 10.69, 23.9], [3.34, 8.605, 19.815], [10.412, 4.295, 23.477], [1.724, 7.138, 20.203], [5.304, 7.155, 20.245], [1.458, 8.151, 17.442], [8.665, 1.632, 22.376], [10.411, 5.767, 22.087], [10.367, 6.613, 18.399], [6.836, 4.854, 18.123], [1.735, 1.523, 16.67], [9.235, 0.913, 16.014], [10.51, 9.05, 15.729], [8.438, 6.582, 16.054], [5.798, 10.026, 15.955], [9.309, 5.582, 15.622], [5.007, 6.256, 16.293], [3.56, 8.922, 15.427], [9.355, 4.542, 16.538], [7.929, 2.358, 17.794], [2.696, 0.132, 13.05], [6.599, 7.52, 15.747], [3.779, 2.741, 16.024], [2.122, 10.598, 14.273], [0.501, 8.939, 16.988], [8.435, 2.8, 15.85], [2.852, 2.175, 16.87], [10.42, 9.782, 17.981], [4.887, 9.379, 12.341]]}, "run_times": ["melt and quench of 2 cells with the learned potential PET-MAD, 64 runs (165 atoms): 2,003 to 8,393 s each on 4 vCPUs (AMD EPYC, Intel Xeon).", "r²SCAN relaxation, 128 runs (165 atoms): 113 to 844 s each on 16 vCPUs (AMD EPYC, Intel Xeon).", "HSE06 single point, 4 runs (165 atoms): 447 to 680 s each on 16 vCPUs (AMD EPYC, Intel Xeon)."]}